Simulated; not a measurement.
{"molecule": "Mo(NCMe)2", "what": "The cross section and rate for the ionisation of bis(acetonitrile)molybdenum by electrons, with its polarisability, in the gas", "formula": "C4H6MoN2", "ligands": {"NCMe": "acetonitrile"}, "about": "Each species is calculated as one molecule in vacuum, in its lowest form found. Molecules are chosen to fill series, and some have never been made.", "note": "Mo(NCMe)2 has 2 further Mo–C contacts at a bonding distance (2.01 Å).", "series": ["The ions of MoL2 (L neutral), in the gas", "The ions of MoClₙ(NCMe)2, in the gas"], "method": {"structure": "The lowest form found of the neutral, a triplet, from starts that the learned potential OrbMol-v2 proposed. It was relaxed in ωB97X-D3(BJ), in PySCF.", "cross_section": "The binary-encounter-Bethe (BEB) model of Kim and Rudd (Phys. Rev. A 50, 3954), a formula with no fitted constant, on the binding and kinetic energies of Hartree–Fock orbitals from PySCF 2.15.1. Those are in def2-TZVP. The level with the largest share (68%) of the orbital that ωB97X-D3(BJ)'s ion lacks is moved to ωB97M-V's vertical ionisation energy, as is any that lies above that, and the others keep Hartree–Fock's energies, which are often too deep. The rates depend strongly on those levels, so they're rougher than the peak. It's the total over all the ions that a collision gives, but leaves out excitation followed by autoionisation. Orbitals of like energies are listed together. Atoms beyond Ne have that basis uncontracted, and SBKJC core potentials, after Huo and Kim (Chem. Phys. Lett. 319, 576). Ionisation from those cores is left out.", "on_G₀W₀'s_levels": "The same sum, on ωB97X-D3(BJ)'s orbitals in that basis, with their binding energies from PySCF's G₀W₀ (density-fitted, by analytic continuation), and with no level moved. Each estimates a band of the photoelectron spectrum, without spin–orbit coupling, though beyond about 20 eV a real band often breaks up into satellites. Levels that DFT puts deeper than 40 eV only keep DFT's energies, and are marked so. A level's make-up is Löwdin's, in the free atoms' orbitals. Each spin has levels of its own, which only roughly stand for the ion's multiplets.", "dipole_and_polarisability": "ωB97M-V without its VV10 term, in PySCF, with all electrons in x2c-TZVPPall and diffuse functions. The polarisability is the electronic part alone, from the dipole in small static fields."}, "checks_against_measurements": ["On 1 measured peak cross section of a transition metal's compound, BEB on Hartree–Fock's levels is off by 0.30 Å² (2.0%), but that is too few to judge. BEB on G₀W₀'s levels is off by 9.7%.", "The rates, and the cross sections away from the peak, aren't checked.", "On 23 measured first photoelectron bands of transition metals' compounds (mostly closed shells), G₀W₀ is off by a mean of 0.25 eV (2.6%) and at most 0.7 eV, which passes the limit of 5% that was set beforehand. Their deeper levels aren't checked.", "On 16 measured polarisabilities (of hydrides, halides, three metallocenes and OsO4), ωB97M-V is off by a mean of 0.31 Å³ (3.6%), which passes the limit of 6% that was set beforehand, as do its trends. It had no case like this one, so this counts as unchecked."], "vertical_ionisation_energy_eV": {"ωB97M-V": 7.53, "PBE0-D3(BJ)": 7.56, "r²SCAN-D4": 7.51, "B2GP-PLYP-D3(BJ)": 7.46, "CCSD(T)": 7.57}, "Hartree–Fock_orbitals_[binding_eV,kinetic_eV,electrons]": [[8.8, 36.3, 1, "moved to the ionisation energy"], [9.1, 42.0, 1], [9.1, 46.4, 1], [9.1, 51.3, 1], [10.1, 50.2, 1], [10.4, 50.8, 1], [11.7, 41.3, 1], [12.3, 35.8, 3], [12.8, 37.5, 1], [13.3, 43.2, 1], [13.9, 39.6, 2], [15.1, 45.6, 1], [15.5, 42.6, 3], [16.0, 26.1, 5], [16.4, 29.0, 2], [16.9, 30.5, 1], [18.6, 42.6, 2], [19.1, 43.1, 2], [27.0, 38.0, 4], [32.2, 55.8, 3], [33.0, 55.3, 1], [47.6, 50.6, 2], [49.5, 48.2, 1], [52.9, 49.2, 3], [79.9, 33.0, 1], [83.5, 32.5, 1], [306.3, 435.9, 8], [423.3, 602.1, 4]], "BEB_cross_section_Å²": {"8 eV": 0.0544, "10 eV": 0.476, "12 eV": 1.27, "15 eV": 2.94, "20 eV": 6.52, "30 eV": 11.8, "50 eV": 16.3, "70 eV": 17.3, "100 eV": 17.0, "200 eV": 13.7, "500 eV": 8.14, "1000 eV": 4.96}, "its_peak": {"eV": 76, "Å²": 17.4}, "BEB_rate_coefficient_for_Maxwellian_electrons_m³_per_s": {"kT = 2 eV": {"value": 7e-16, "with_the_methods'_highest_and_lowest_ionisation_energies": [6.9e-16, 7.2e-16]}, "kT = 3 eV": {"value": 4.5e-15, "with_the_methods'_highest_and_lowest_ionisation_energies": [4.5e-15, 4.6e-15]}, "kT = 5 eV": {"value": 2.5e-14, "with_the_methods'_highest_and_lowest_ionisation_energies": [2.5e-14, 2.6e-14]}, "kT = 10 eV": {"value": 1.2e-13, "with_the_methods'_highest_and_lowest_ionisation_energies": [1.2e-13, 1.2e-13]}}, "on_G₀W₀'s_levels": {"G₀W₀_levels_[binding_eV,kinetic_eV,electrons,make-up]": [[7.7, 38.9, 1, "53% Mo 4d, 21% Mo 5s"], [7.9, 50.8, 1, "86% Mo 4d"], [8.0, 49.5, 1, "42% N 2p, 35% Mo 4d"], [8.2, 43.8, 1, "37% Mo 4d, 25% N 2p"], [8.3, 50.8, 1, "42% N 2p, 39% Mo 4d"], [8.7, 47.6, 1, "59% Mo 4d, 21% N 2p"], [11.2, 43.3, 2, "50% N 2p, 35% C 2p"], [11.8, 36.9, 2, "44% N 2p, 38% C 2p"], [12.2, 39.0, 2, "41% N 2p, 30% C 2p"], [12.5, 40.2, 2, "38% N 2p, 32% C 2p"], [13.2, 46.5, 2, "44% N 2p, 24% C 2p"], [13.7, 43.4, 2, "34% C 2p, 31% N 2p"], [15.1, 27.9, 8, "60% C 2p, 25% H 1s"], [16.7, 42.5, 4, "39% C 2p"], [23.6, 39.2, 4, "46% C 2s, 26% H 1s"], [27.2, 56.4, 4, "40% N 2s, 28% C 2s"], [44.0, 50.3, 2, "98% Mo 4p", "DFT's"], [45.6, 49.1, 3, "95% Mo 4p", "DFT's"], [46.1, 49.8, 1, "98% Mo 4p", "DFT's"], [72.1, 33.0, 2, "95% Mo 4s", "DFT's"], [280.4, 435.4, 8, "99% C 1s", "DFT's"], [392.0, 601.4, 4, "100% N 1s", "DFT's"]], "BEB_cross_section_Å²": {"8 eV": 0.0357, "10 eV": 0.979, "12 eV": 2.05, "15 eV": 4.32, "20 eV": 8.8, "30 eV": 14.7, "50 eV": 19.4, "70 eV": 20.4, "100 eV": 19.8, "200 eV": 15.7, "500 eV": 9.23, "1000 eV": 5.6}, "its_peak": {"eV": 72, "Å²": 20.4}, "BEB_rate_coefficient_for_Maxwellian_electrons_m³_per_s": {"kT = 2 eV": 1.1e-15, "kT = 3 eV": 6.8e-15, "kT = 5 eV": 3.5e-14, "kT = 10 eV": 1.6e-13}, "agreement": "Its first level, at 7.74 eV, is 3% above ωB97M-V's vertical ionisation energy without its spin–orbit shift. Its peak is 17% above that on Hartree–Fock's levels, and its rate at kT = 3 eV is 50% above theirs."}, "in_ωB97M-V": {"dipole_moment_D": 2.91, "mean_polarisability_Å³": 16.0}, "atoms_in_ωB97X-D3(BJ)_Å": "Mo 0.000 0.000 0.000; C -3.202 -0.691 -0.952; C -1.903 -0.603 -0.231; N -1.397 -1.172 0.769; H -3.031 -1.181 -1.923; H -3.592 0.316 -1.163; H -3.943 -1.270 -0.381; C 0.560 0.369 -3.345; C 0.694 0.131 -1.882; N 1.592 -0.323 -1.130; H 1.529 0.277 -3.859; H -0.139 -0.376 -3.758; H 0.125 1.361 -3.534", "run_times": ["ωB97X-D3(BJ) relaxations of a neutral species, with its vibrations, and its single points in four functionals and with spin–orbit coupling, and its ions at that structure, its Hartree–Fock orbitals and its dipole in small fields, in PySCF (13 atoms): 4,871 s on 8 vCPUs (AMD EPYC).", "ωB97X-D3(BJ) single points of a neutral and its cation, with the neutral's Hartree–Fock orbitals and G0W0 levels, in PySCF (13 atoms): 129 s on 8 vCPUs (Intel Xeon)."]}